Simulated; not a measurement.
{"formula": "Pb6Sb2AsI3", "space_group": "C2/m", "property": "plasma frequency and Fermi velocity", "method": {"name": "r²SCAN+rVV10", "program": "The DFT code and BoltzTraP2 26.3.1", "known_error": "In our tests on 28 metals, its plasma frequencies missed the measured ones by 13% in the median and were mostly too high, most of all in the magnets Fe and FeSn, at 1.7 and 2.6 times the measured."}, "caution": "Some of these results are doubtful; see the notes after them.", "structure": {"cell": {"a": 7.849, "b": 13.603, "c": 8.205, "beta": 108.65}, "sites": [["Pb", "4i", 0.2488, 0, 0.7917], ["Pb", "8j", 0.2281, 0.1597, 0.2061], ["Sb", "4g", 0, 0.3344, 0], ["As", "2a", 0, 0, 0], ["I", "2d", 0, 0.5, 0.5], ["I", "4h", 0, 0.1732, 0.5]], "relaxed_in": "r²SCAN+rVV10", "starting_structure": "a calculated one from the Alexandria database"}, "values": {"plasma_frequency_eV": null, "rms_fermi_velocity_1e5_m_per_s": null, "resistivity_times_mean_free_path_1e-16_ohm_m2": null}, "ground_state": {"method": "r²SCAN+rVV10", "program": "dft", "energy_above_hull_meV_per_atom": 3, "magnetic_order": "none"}, "notes_on_the_results": {"notes": ["BoltzTraP2 interpolated the bands from 408 irreducible k-points. The sums over the Fermi surface are at 300 K, without spin–orbit coupling. The plasma frequency is Drude's, unscreened. All electrons are taken to have one mean free path λ, which isn't calculated. Correlations that make electrons heavier are left out. The figures below failed a check, so they are only a guide, and aren't given as values.", "The plasma frequency is 0.25 eV at 2° from a, 0.24 along b and 0.16 at 2° from the normal to the ab plane, with a root mean square of 0.22. The root-mean-square velocity is 3.50 × 10⁵ m/s. On their own k-mesh, these sums have 0.005 states per eV and atom at the Fermi level.", "The resistivity times λ is 3200 × 10⁻¹⁶ Ω m² at 3° from a, 3500 along b and 5600 at 3° from the normal to the ab plane, with a harmonic mean of 3900. A product of over 999 isn't given as a value, since it is only rough, and the k-mesh's noise can make it far too low.", "With under 0.02 states per eV and atom at the Fermi level the sums are unsure, since the k-meshes may miss or misjudge such small pockets of carriers. The valence and conduction bands overlap by next to nothing, if at all, so the number of carriers depends strongly on the temperature.", "A plasma frequency under 0.2 eV may be mostly the k-mesh's noise.", "The remaining notes are on the crystal's structure and ground state.", "The ground state's bands, in r²SCAN+rVV10, touch or overlap only slightly, and that functional can close a real gap.", "Spin–orbit coupling takes the ground state's density of states at the Fermi level from 0.01 to 0.04 per eV per atom."]}, "run_times": {"this_property": ["r²SCAN+rVV10 single point with band energies, 5 runs (12 atoms, 5×5×5 k-mesh): from 13 s (bands at 63 k-points) to 29 s (bands at 320 k-points) on 16 vCPUs (AMD EPYC), summing to 98 s.", "BoltzTraP2, band interpolation and Boltzmann transport, 3 runs (12 atoms): from 2 s (2 bands, 63 irreducible k-points) to 2 s (3 bands, 408 irreducible k-points) on 4 vCPUs (AMD EPYC), summing to 6 s.", "Together these used 27 vCPU-minutes."]}}